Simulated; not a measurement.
{"formula": "TlMo3O8", "space_group": "C2/m", "property": "refractive index and optical absorption", "method": {"name": "r²SCAN+U by independent particles, moved to HSE06's gap, without excitons, local fields, phonons or spin–orbit coupling", "program": "dft", "known_error": "We have no test on magnets, and in our tests on 54 other crystals with direct gaps over 1.2 eV, it missed the refractive index measured below the gap by 3% on average."}, "notes": ["Spin–orbit coupling, which is left out, may change the gap and this spectrum.", "The onsets share the error of HSE06's gap. In our one test on a magnet of a 4d or 5d metal HSE06's gap was about 2 eV wider than the measured one, and in 44 magnetic insulators of 3d metals it missed by 0.7 eV on average.", "The remaining notes are on the crystal's structure and ground state.", "The gap in r²SCAN+U may be too narrow, but a U on Mo or W can also open a gap in a crystal that is really a metal.", "r²SCAN+U can choose the wrong magnetic order, or give one to a crystal that really has none."], "caution": "Some of these results are doubtful; see the notes after them.", "values": {"refractive_index_at_long_wavelengths": 2.14, "electronic_permittivity": 4.58, "refractive_index_at_589_nm": 2.34, "refractive_index_at_589_nm_by_polarisation": {"at 19° from c": 2.24, "at 6° from b": 2.37, "at 22° from a": 2.42}, "birefringence_at_long_wavelengths": 0.057, "birefringence_at_589_nm": 0.182, "abbe_number": null, "onset_of_direct_absorption_at_1_per_μm_eV": 2.48, "onset_above_band_gap_eV": 0.22, "onset_of_direct_absorption_at_10_per_μm_eV": 2.69, "direct_absorption_at_589_nm_per_μm": 0, "efficiency_of_an_ideal_solar_cell_0.5_μm_thick_by_direct_absorption_percent": 11.3}, "structure": {"cell": {"a": 9.557, "b": 5.903, "c": 7.784, "beta": 91.81}, "sites": [["Tl", "2a", 0, 0, 0], ["Mo", "2c", 0, 0, 0.5], ["Mo", "4i", 0.3589, 0, 0.7223], ["O", "4i", 0.2073, 0, 0.5865], ["O", "4i", 0.3151, 0, 0.9353], ["O", "8j", 0.0403, 0.2497, 0.3167]], "relaxed_in": "r²SCAN+U (U = 2.7 eV on Mo)", "starting_structure": "a guess, made by putting other elements into another crystal's structure, and relaxing or resizing it with learned potentials"}, "ground_state": {"method": "r²SCAN+U", "program": "dft", "energy_above_hull_meV_per_atom": 12, "magnetic_order": "antiferromagnetic"}, "notes_on_the_results": {"notes": ["Every transition is moved down by 0.11 eV, which makes the least direct gap 2.40 eV, as in HSE06. The band gap in HSE06 is 2.26 eV, and without phonons nothing is absorbed between the two.", "The transition across r²SCAN+U's least direct gap is forbidden or nearly so: its Kane energy 2|p|²/m is under 0.01 eV. The first transition at that point whose mean Kane energy is 1 eV or more lies 2.71 eV higher.", "Some polarisation reaches 1 per μm at 2.44 eV, and at 2.64 eV all of them do, a spread of 0.20 eV. The first polarisation lies at 23° from a and the last at 13° from c, 75° apart.", "Up to 9 eV, the mean ε₂, smoothed by 0.1 eV, has peaks of 3.7 at 2.9 eV, 5.9 at 5.3 eV and 4.9 at 7.2 eV.", "The mean index rises by 0.3491 from 656 to 486 nm, for an Abbe number of 3.8, which doesn't count, since the crystal absorbs at or near those wavelengths.", "Sunlight (AM1.5G) offers 9.6 mA/cm² above the band gap of 2.26 eV, of which a film 500 nm thick on a mirror, with no reflection at its front, absorbs 6.3 by direct transitions. With only the radiative loss of a perfect absorber with that gap, a film's efficiency would be 11.3%.", "In a magnet one shift for all transitions is crude, and those within an ion's own shell, which colour many such crystals, are missing. Its magnetic order, with its orbitals, has less symmetry than the given structure, and so adds to any difference between polarisations. Domains, or warmth, would average that part out. With Tl, spin–orbit coupling could lower the edge by anything from almost nothing to about 1.2 eV, and no value from this spectrum is corrected for that. If p, d or f levels of Tl form a band edge, spin–orbit coupling mixes them, which can brighten a weak or forbidden transition, though not one that parity forbids, and can shrink the spread between polarisations.", "HSE06 can hold up moments and open a false gap in a compound of a 4d or 5d metal that is really a metal, as many ruthenates and molybdates are.", "The remaining notes are on the crystal's structure and ground state.", "In its magnetic order, a distortion shifts atoms by up to 0.01 Å, which is averaged out in the structure that is given."]}, "run_times": {"this_property": ["HSE06 single point with band energies (24 atoms, 18 k-points, bands at 7 k-points, spin-polarised): 68 s on 16 vCPUs (Intel Xeon).", "PBEsol+U single point (24 atoms, 6 k-points, spin-polarised): 19 s on 4 vCPUs (Intel Xeon).", "HSE06 single point (24 atoms, 18 k-points, spin-polarised): 39 s on 16 vCPUs (Intel Xeon).", "r²SCAN+U single point with independent-particle optics (24 atoms, 96 k-points, 48-point k-mesh for the optics, 220 bands, k·p interpolation between the k-points, spin-polarised): 2.7 min on 16 vCPUs (Intel Xeon).", "r²SCAN+U single point with independent-particle optics (24 atoms, 96 k-points, 1 k-point for the optics, 72 empty bands, spin-polarised): 3.2 min on 16 vCPUs (Intel Xeon).", "Together these used 2.1 vCPU-hours."]}}